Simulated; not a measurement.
{"series": "dmap* → CH3CHCH2N(CH3)CH3* + O* (dmap is 1-dimethylamino-2-propoxide, C5H12NO), on the clean faces of conductors", "what_changes": "the face", "about": "These values are gathered from the members' own records, and the series may have further members that aren't given here. A pair of members is compared in the methods that have both. The methods disagree on it if two put it in opposite orders, each by more than any stated margin, and it's otherwise too close to tell if one is within that margin. Signs are counted likewise. A percentage is null where the mean size is within the margin. Agreement between methods doesn't show that they're right.", "quantities": [{"quantity": "the reaction's energy, in eV", "methods_and_checks": ["Plane-wave PAW DFT. rev-vdW-DF2 made the structures and vibrations, from starts that learned potentials proposed, and r²SCAN+rVV10, optB88-vdW and RPBE are single points on those structures. optB88-vdW is close kin to rev-vdW-DF2, so their agreement shows little, and RPBE has no dispersion, so it binds large fragments too weakly. A star marks what is adsorbed. Each fragment is alone in its cell on a clean face, where a film that grows is crowded and rough. Energies are electronic, with no zero-point energy unless they say so. Against 9 binding energies of H, O and small molecules on Ru, Rh and Ir, derived from measurements, the mean absolute error was 0.33 eV (29% of the mean size) in rev-vdW-DF2, 0.49 (43%) in r²SCAN+rVV10, 0.33 (29%) in optB88-vdW and 0.29 (25%) in RPBE. In rev-vdW-DF2, all of them were too strong. RPBE's error is mostly that of NH₃ and two alkanes, which it binds too weakly or not at all. In rev-vdW-DF2, 7 differences between them of over 0.2 eV (0.61 on average) were 25% off, and 100% had the right sign. So rev-vdW-DF2 missed our pass mark (0.2 eV and 25%, with differences under 50% off and 85% right in sign). Trends between faces are barely tested. No measured case had a halogen, a precursor or a large ligand, or was on Mo or a compound."], "members": [{"member": "NiSi(010)", "rev-vdW-DF2": -1.19, "r²SCAN+rVV10": -1.32, "optB88-vdW": -1.22, "RPBE": -1.12}, {"member": "NiSi(111)", "rev-vdW-DF2": -1.2, "r²SCAN+rVV10": -1.32, "optB88-vdW": -1.21, "RPBE": -1.12}, {"member": "Ni₂Al₃(10-11)", "rev-vdW-DF2": -1.6, "r²SCAN+rVV10": -1.72, "optB88-vdW": -1.67, "RPBE": -1.5}, {"member": "θ-CuAl₂(001)", "rev-vdW-DF2": -1.3, "r²SCAN+rVV10": -1.19, "optB88-vdW": -1.41, "RPBE": -1.37}, {"member": "θ-CuAl₂(101)", "rev-vdW-DF2": -0.69, "r²SCAN+rVV10": -0.81, "optB88-vdW": -0.81, "RPBE": -0.42}], "agreement": {"margin": 0.05, "all methods but RPBE": {"on_each_member's_sign": {"agree": 5, "disagree": 0}, "on_each_pair's_order": {"agree": 7, "disagree": 2, "too_close_to_tell": 1}}, "all methods": {"on_each_member's_sign": {"agree": 5, "disagree": 0}, "on_each_pair's_order": {"agree": 7, "disagree": 2, "too_close_to_tell": 1}}, "r²SCAN+rVV10 against rev-vdW-DF2": {"on_each_member's_sign": {"agree": 5, "disagree": 0}, "on_each_pair's_order": {"agree": 7, "disagree": 2, "too_close_to_tell": 1}, "mean_difference": -0.076, "mean_absolute_difference_as_percent_of_the_mean_size": 10.0, "mean_absolute_difference_in_changes_between_members_as_percent_of_their_mean_size": 24.9}, "optB88-vdW against rev-vdW-DF2": {"on_each_member's_sign": {"agree": 5, "disagree": 0}, "on_each_pair's_order": {"agree": 9, "disagree": 0, "too_close_to_tell": 1}, "mean_difference": -0.068, "mean_absolute_difference_as_percent_of_the_mean_size": 5.7, "mean_absolute_difference_in_changes_between_members_as_percent_of_their_mean_size": 15.5}, "RPBE against rev-vdW-DF2": {"on_each_member's_sign": {"agree": 5, "disagree": 0}, "on_each_pair's_order": {"agree": 9, "disagree": 0, "too_close_to_tell": 1}, "mean_difference": 0.09, "mean_absolute_difference_as_percent_of_the_mean_size": 9.9, "mean_absolute_difference_in_changes_between_members_as_percent_of_their_mean_size": 36.8}}}, {"quantity": "the barrier, as the rise from the reactants to the highest of them, the top and the products, in eV", "methods_and_checks": ["Plane-wave PAW DFT. rev-vdW-DF2 made the structures and vibrations, from starts that learned potentials proposed, and r²SCAN+rVV10, optB88-vdW and RPBE are single points on those structures. optB88-vdW is close kin to rev-vdW-DF2, so their agreement shows little, and RPBE has no dispersion, so it binds large fragments too weakly. A star marks what is adsorbed. Each fragment is alone in its cell on a clean face, where a film that grows is crowded and rough. Energies are electronic, with no zero-point energy unless they say so. Against 15 barriers of small molecules on Ru, Rh, Ir and NiAl, derived from measurements (three are those of functionals that match molecular beams, one of them RPBE), the mean absolute error was 0.41 eV (46% of the mean size) in rev-vdW-DF2, 0.50 (55%) in r²SCAN+rVV10, 0.35 (39%) in optB88-vdW and 0.16 (18%) in RPBE. On average rev-vdW-DF2 put the 7 from the gas 0.56 eV (77%) too low, the 5 splittings on the surface 0.29 eV (31%) too low and the 3 recombinations 0.28 eV (22%) too high. In rev-vdW-DF2, 29 differences between them of over 0.2 eV (0.87 on average) were 58% off, and 86% had the right sign. So rev-vdW-DF2 missed our pass mark (0.2 eV and 25%, with differences under 50% off and 85% right in sign). RPBE met it. Trends between faces are barely tested. No measured case had a halogen, a precursor or a large ligand, or was on Mo or a silicide."], "members": [{"member": "NiSi(010)", "rev-vdW-DF2": 1.36, "r²SCAN+rVV10": 1.46, "optB88-vdW": 1.31, "RPBE": 1.34}, {"member": "NiSi(111)", "note": "Further bonds part past its top.", "rev-vdW-DF2": 1.03, "r²SCAN+rVV10": 1.11, "optB88-vdW": 1.06, "RPBE": 1.16}, {"member": "Ni₂Al₃(10-11)", "rev-vdW-DF2": 1.25, "r²SCAN+rVV10": 1.27, "optB88-vdW": 1.22, "RPBE": 1.42}, {"member": "θ-CuAl₂(001)", "note": "The top has a force of 0.44 eV/Å in the run that gave its energy.", "rev-vdW-DF2": 1.02, "r²SCAN+rVV10": 1.15, "optB88-vdW": 0.94, "RPBE": 1.02}, {"member": "θ-CuAl₂(101)", "rev-vdW-DF2": 1.14, "r²SCAN+rVV10": 0.94, "optB88-vdW": 1.12, "RPBE": 1.17}], "agreement": {"margin": 0.05, "all methods but RPBE": {"on_each_member's_sign": {"agree": 5, "disagree": 0}, "on_each_pair's_order": {"agree": 7, "disagree": 2, "too_close_to_tell": 1}}, "all methods": {"on_each_member's_sign": {"agree": 5, "disagree": 0}, "on_each_pair's_order": {"agree": 6, "disagree": 3, "too_close_to_tell": 1}}, "r²SCAN+rVV10 against rev-vdW-DF2": {"on_each_member's_sign": {"agree": 5, "disagree": 0}, "on_each_pair's_order": {"agree": 7, "disagree": 2, "too_close_to_tell": 1}, "mean_difference": 0.026, "mean_absolute_difference_as_percent_of_the_mean_size": 9.1, "mean_absolute_difference_in_changes_between_members_as_percent_of_their_mean_size": 82.2}, "optB88-vdW against rev-vdW-DF2": {"on_each_member's_sign": {"agree": 5, "disagree": 0}, "on_each_pair's_order": {"agree": 9, "disagree": 0, "too_close_to_tell": 1}, "mean_difference": -0.03, "mean_absolute_difference_as_percent_of_the_mean_size": 3.6, "mean_absolute_difference_in_changes_between_members_as_percent_of_their_mean_size": 27.8}, "RPBE against rev-vdW-DF2": {"on_each_member's_sign": {"agree": 5, "disagree": 0}, "on_each_pair's_order": {"agree": 7, "disagree": 1, "too_close_to_tell": 2}, "mean_difference": 0.062, "mean_absolute_difference_as_percent_of_the_mean_size": 6.0, "mean_absolute_difference_in_changes_between_members_as_percent_of_their_mean_size": 56.7}}}]}